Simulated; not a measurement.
{"formula": "FeInO3", "space_group": "P6_3/mmc", "property": "orbital make-up of the electronic states", "method": {"name": "r²SCAN+U (U = 2.5 eV on Fe), with Löwdin's projections of the states", "program": "our DFT code", "known_error": "In our tests on eleven compounds of Cr to Ni, VASP's U, which acts on other orbitals than our DFT code's, gave the d states 1 to 9 points more of the valence edge, in one made the lowest empty state another band's, and moved the d states' centre up by up to 0.4 eV and the anion's p down by up to 0.6 in the five where those were compared, while another choice of orbitals often changes a share by 10 to 60% of itself."}, "notes": ["Our DFT code projects the states on free atoms' orbitals, made orthogonal by Löwdin's method, and our own script averages over energy, so counts and shares are approximate.", "A shell's centre is the mean energy of the middle 80% of its filled states, over all its element's atoms, and its marks are the means around their 10% and 90% points. Its count includes its share of the bonds, so a formally empty shell has one too.", "What a shell has below the lowest energy that is counted, as in the 2s bands of N, O and F, is left out, so its count can be short.", "Energies are from the valence-band top, and states are counted down to −12 eV, or −17 for In 5s. A shell may have gaps between its marks, so its centre is a mean and needn't be a level. Weight in a distant band can pull a mark far out, and the centre too.", "The U lowers the filled states of the shell that it acts on and raises the empty ones, so these figures depend on its size.", "The shares of the highest filled and the lowest empty state are means over any states that are degenerate with them. Those within 0.3 eV can differ, since a flatter band nearby can outweigh that state.", "The rest of the states lies in shells that aren't named, such as most elements' outer s, or in no orbital, as between the atoms. Most metals' empty p shells aren't projected on, so their neighbours' counts and shares take in part of that weight.", "These states are calculated without spin–orbit coupling, which would split In 5p.", "The remaining notes are on the crystal's structure and ground state.", "In our tests on oxides, the gap in r²SCAN with a U missed measured ones by 0.5 eV on average, and was about as often too wide as too narrow.", "r²SCAN+U can choose the wrong magnetic order, or give one to a crystal that really has none."], "caution": "The crystal's structure or ground state is in some doubt; see the notes after the results.", "structure": {"cell": {"a": 3.342, "c": 12.221}, "sites": [["Fe", "2c", "1/3", "2/3", 0.25], ["In", "2a", 0, 0, 0], ["O", "2b", 0, 0, 0.25], ["O", "4f", "1/3", "2/3", 0.0856]], "relaxed_in": "r²SCAN+U (U = 2.5 eV on Fe)", "starting_structure": "a measured one from the Crystallography Open Database"}, "values": {"filled_shells": {"Fe 3d": {"electrons_per_atom": 5.7, "centre_eV": -5.75, "lower_mark_eV": -7.1, "upper_mark_eV": -2.0}, "In 5s": {"electrons_per_atom": 0.5, "centre_eV": -4.99, "lower_mark_eV": -6.3, "upper_mark_eV": -3.4}, "In 5p": {"electrons_per_atom": 0.7, "centre_eV": -3.36, "lower_mark_eV": -5.2, "upper_mark_eV": -1.8}, "O 2p": {"electrons_per_atom": 5.0, "centre_eV": -2.81, "lower_mark_eV": -5.6, "upper_mark_eV": -0.8}}, "shares_within_0.3_eV_of_the_valence_band_top_percent": {"O 2p": 75, "Fe 3d": 21, "the rest": 4}, "shares_within_0.3_eV_of_the_conduction_band_bottom_percent": {"Fe 3d": 86, "O 2p": 9, "the rest": 5}, "shares_of_the_highest_filled_state_percent": {"O 2p": 74, "Fe 3d": 22, "the rest": 4}, "shares_of_the_lowest_empty_state_percent": {"Fe 3d": 88, "O 2p": 6, "the rest": 5}}, "ground_state": {"method": "r²SCAN+U", "program": "our DFT code", "energy_above_hull_meV_per_atom": 12, "magnetic_order": "antiferromagnetic"}, "notes_on_the_results": {"notes": ["The remaining notes are on the crystal's structure and ground state.", "A non-collinear magnetic order, of which none was calculated, is likely to be lower.", "In its magnetic order, a distortion shifts atoms by up to 0.02 Å, which is averaged out in the structure that is given."]}, "run_times": {"this_property": ["Our DFT code, r²SCAN+U single point with density of states (40 atoms, 60 k-points, 450-point k-mesh for the density of states, spin-polarised): 1.8 min on 16 vCPUs (AMD EPYC)."]}}